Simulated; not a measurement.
{"formula": "Pr3BiO7", "space_group": "Cmcm", "property": "band gap", "method": {"name": "HSE06, without phonons or spin–orbit coupling, but for the values that name the coupling", "program": "our DFT code", "known_error": "In our tests on six semiconductors with 4f electrons in the core, HSE06's gap was narrower than the measured one, mostly an edge of absorption, by 0.35 eV on average and by up to 0.6."}, "notes": ["Real 4f levels can lie within the gap, and absorb light below it.", "Coordinates of k are in the reciprocal axes of the conventional cell.", "The remaining notes are on the crystal's structure and ground state.", "Pr is calculated as trivalent, with its 4f electrons held in the core, so their moment and levels are left out. Its PAW file is pslibrary's, regenerated with an added f projector that was set by agreement with VASP.", "Pr's filled 4f level can really lie above the anions' bands, and narrow the gap greatly. Pr₂O₃'s measured optical gap is 3.9 eV (quoted by Boust et al., arXiv:2110.00400), while in our test HSE06 gave 5.3 with Pr's 4f shell frozen.", "The ground state's values with spin–orbit coupling are our DFT code's without it, plus the changes that VASP finds in r²SCAN, since our DFT code can't add it with our PAW files that hold 4f electrons in the core."], "structure": {"cell": {"a": 7.817, "b": 11.097, "c": 7.929}, "sites": [["Pr", "4a", 0, 0, 0], ["Pr", "8g", 0.234, 0.2661, 0.25], ["Bi", "4b", 0, 0.5, 0], ["O", "4c", 0, 0.1344, 0.25], ["O", "4c", 0, 0.4275, 0.25], ["O", "4c", 0, 0.8702, 0.25], ["O", "16h", 0.1995, 0.3762, 0.528]], "relaxed_in": "r²SCAN", "starting_structure": "a calculated one from the Alexandria database"}, "values": {"band_gap_eV": 2.6, "gap_type": "indirect", "valence_top_at": "zone-boundary point k = (0, 1, 0)", "conduction_bottom_at": "Γ", "least_direct_gap_eV": 2.85, "least_direct_gap_at": "Γ", "band_gap_with_spin_orbit_eV": 2.62, "least_direct_gap_with_spin_orbit_eV": 2.85}, "ground_state": {"method": "r²SCAN", "program": "our DFT code", "energy_above_hull_meV_per_atom": 0, "band_gap_eV": 1.68, "band_gap_with_spin_orbit_eV": 1.7, "magnetic_order_without_4f_moments": "none"}, "notes_on_the_results": {"notes": ["The gap with spin–orbit coupling is HSE06's, plus the 0.02 eV that the coupling adds to the gap in VASP's r²SCAN on this structure. That is only an estimate. The least direct gap with it is estimated in the same way. The coupling can't be added in our DFT code, since our PAW files with 4f electrons in the core are only scalar-relativistic.", "The remaining notes are on the crystal's structure and ground state.", "An estimate puts this formula's other structure higher. It rests on a stored DFT result in VASP's r²SCAN+rVV10, shifted by a fit to the scale of our DFT code's r²SCAN. Only the shift depends on a structure that a learned potential relaxed."]}, "run_times": {"this_property": ["Our DFT code, HSE06 single point with band energies (22 atoms, 36 k-points, bands at 3 k-points): 4.8 min on 16 vCPUs (Intel Xeon)."]}}